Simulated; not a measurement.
{"title": "SiH₂I₂(g) → SiH₂I* + I*, at whichever two nearby dimer atoms give the lowest path (bare Ge and bare Ge) on Ge(001)-2×1", "sort": "dissociative adsorption", "process": "epitaxy on Ge from the vapour, or its doping, pretreatment or contamination", "equation": "SiH₂I₂(g) → SiH₂I* + I*", "surface": "Ge(001)-2×1: rows of dimers, eight to a cell. It is clean. The site is whichever two nearby dimer atoms give the lowest path (Ge and Ge), which are bare. In the equation, * marks a group on the surface.", "molecules": ["diiodosilane"], "series": [{"series": "dissociative adsorption, as the reaction changes (crystal: Ge; face: (001)-2×1; cover of the other sites: none; at whichever two nearby dimer atoms give the lowest path (bare Ge and bare Ge))", "what_changes": "the reaction", "here": "SiH₂I₂(g) → SiH₂I* + I*"}, {"series": "dissociative adsorption, as the crystal changes (reaction: SiH₂I₂(g) → SiH₂I* + I*; face: (001)-2×1; cover of the other sites: none; site: whichever two nearby dimer atoms give the lowest path)", "what_changes": "the crystal", "here": "Ge, at whichever two nearby dimer atoms give the lowest path (bare Ge and bare Ge)"}], "method": {"slab": "The slab has 7 atomic layers, and was built at the bulk's r²SCAN+rVV10 lattice constants. Its lowest two layers are held, as is the underside's ending of H. The top's reconstruction and cover were chosen, and weren't tested against others. For this record DFT relaxed all but the 64 held atoms of the slab's 144 (Ge₁₁₂H₃₂), in a periodic cell of 16.00 by 16.00 Å at 90° (2.56 nm²) that is 27.5 Å high.", "dft": "Plane-wave PAW DFT in our DFT code, with a cutoff of 510 eV (around which the plane waves fade out), the single k-point (0.25, 0.25), Gaussian smearing of 0.02 eV and a dipole correction. Each gas is one molecule in a box, at the same cutoff. Structures were converged on r²SCAN+rVV10's own forces, to 0.03 eV/Å unless a doubt says otherwise, by our optimiser, in which a learned potential only chooses the next point. Each energy is then a single point with a search for lower electronic states, magnetic ones included. The values in HSE06-D3(BJ), rev-vdW-DF2 and RPBE are such single points on r²SCAN+rVV10's structures, and not those methods' own minima or saddles. RPBE has no dispersion term, so can put a state that dispersion binds, as it does a large adsorbed molecule, far too high.", "search": "Paths were searched with the potential PET-MAD (PET-MAD-S 1.6, learned from r²SCAN without spin), with D3(BJ) added. From 10 choices of reacting atoms it relaxed 144 poses with the bonds half made, tried to climb from 20 of them to saddles, and drove the bonds from 10 other starts, and found 9 paths, repeats included. The choices were of these sorts: the two halves go to the two atoms of one dimer; the two halves go to neighbouring atoms of two dimers in one row; the two halves go to facing atoms of two dimer rows; the two halves go to opposite ends of two neighbouring dimers. One of the lowest paths was then tried in DFT. A lower path, or another reaction altogether, may exist. Any barrier between the gas and the path's start wasn't searched for in DFT.", "zero_point_terms": "They are harmonic, from the vibrations of 13 atoms at and around the reacting bonds, with all the others held. Each is for r²SCAN+rVV10's own states, and needn't suit a method whose value is between others. ", "warnings": "The optimiser's points go through the program's interface for dynamics, which can warn of a trajectory's energy whenever the search jumps to an unrelated structure. A real change of electronic state at a given structure shows against its single point, and is then listed as a doubt."}, "known_errors": ["This sort of step missed our check against measurements. Against 3 measured activation energies of hydrides' and HCl's sticking on Si(001) and Ge(001), with zero-point terms added and the lowest of our mechanisms for each, r²SCAN+rVV10 was off by 0.33 eV on average (98% of their mean size), and too low in each. On the same structures the error was 0.26 eV (77%) in HSE06-D3(BJ), 0.21 eV (62%) in rev-vdW-DF2, 0.19 eV (57%) in RPBE. An apparent activation energy of sticking is only a rough measure of the saddle's energy from the gas.", "In 94 random steps of this kind, a second search with two to four times the tries found a path more than 0.1 eV lower, or one with no barrier, in 6, where barriers averaged 1.0 eV. Six slower ones hadn't ended, and neither search can find a mechanism that wasn't among its routes.", "On our structures, mostly of non-metals, VASP's single points repeated 133 of r²SCAN+rVV10's barriers to 0.008 eV on average (1% of their mean size), and 159 reaction energies to 0.012 eV (1%). A finer k-mesh moved such values by under 0.01 eV on average (under 1%), and by 0.17 eV at most.", "Energies are electronic ones, extrapolated to no smearing, with no zero-point, thermal or entropy terms and no spin–orbit coupling. They hold for this slab and coverage, and the slab's size wasn't varied for this case."], "reacting_bonds": {"site_and_mechanism": "the two halves go to facing atoms of two dimer rows", "bonds_to_form": ["Si145–Ge10", "I146–Ge11"], "bonds_to_break": ["Si145–I146"]}, "outcome": "No barrier was found along this path. DFT followed it downhill to the reacted state. It starts 0.28 eV below the reactants apart, with the gas's nearest atom 3.2 Å from one of the surface's. The gas can also stay whole, as the adsorbed complex, and the barrier from that is unknown.", "values": [{"quantity": "barrier from the path's start to its end", "definition": "No saddle was found, in r²SCAN+rVV10. The other methods didn't test that.", "eV": {"r²SCAN+rVV10": 0.0}}, {"quantity": "adsorption energy", "definition": "The energy of the adsorbed complex less that of the reactants apart. It's negative where the gas binds, before it reacts. Only places near the reacting sites were searched.", "eV": {"r²SCAN+rVV10": -0.75, "HSE06-D3(BJ)": -1.02, "rev-vdW-DF2": -0.67, "RPBE": 0.13}, "agreement": "The slab's 3 methods with dispersion agree on the sign, and span 0.35 eV, or 47% of r²SCAN+rVV10's value. RPBE, without dispersion, has the opposite sign to r²SCAN+rVV10.", "zero_point_term_to_add_eV": {"r²SCAN+rVV10": 0.0}}, {"quantity": "reaction energy", "definition": "The energy of the path's end less that of the reactants apart. It's negative where the step releases energy. The product is the minimum in which this path ends, and may not be the lowest.", "eV": {"r²SCAN+rVV10": -2.02, "HSE06-D3(BJ)": -2.27, "rev-vdW-DF2": -1.74, "RPBE": -0.79}, "agreement": "The slab's 3 methods with dispersion agree on the sign, and span 0.53 eV, or 26% of r²SCAN+rVV10's value. RPBE, without dispersion, has the same sign as r²SCAN+rVV10.", "zero_point_term_to_add_eV": {"r²SCAN+rVV10": 0.01}}, {"quantity": "reaction energy to the lowest product found", "definition": "The same equation's energy, to the lowest product of a separate search over sites and conformers, which a learned potential proposed and DFT relaxed. No path to that product was calculated. This case's series take this value. Its route or site, before it relaxed: the two halves go to the two atoms of one dimer. In it Ge11 is bonded to Ge27, Ge23, Ge12 and I146; Ge12 is bonded to Si145, Ge28, Ge24 and Ge11; Si145 is bonded to H148, H149, Ge12 and I147; I146 is bonded to Ge11. It's also held by Ge16–I147.", "eV": {"r²SCAN+rVV10": -2.33, "HSE06-D3(BJ)": -2.61, "rev-vdW-DF2": -2.0, "RPBE": -1.15}, "agreement": "The slab's 3 methods with dispersion agree on the sign, and span 0.61 eV, or 26% of r²SCAN+rVV10's value. RPBE, without dispersion, has the same sign as r²SCAN+rVV10."}], "states": {"about": "All of these are r²SCAN+rVV10's, unless a key names another method. An atom's number is its place in the cell, and a bonded neighbour is any atom within about 1.3 times the sum of the covalent radii, which at a saddle can be a mere contact. Energies count from the surface before the step, with any arriving gas far away. Stiff vibrations are the harmonic ones above 1300 cm⁻¹, of the atoms around the reacting bonds alone. Bader's charges are left out where their basins were doubtful, and on a slab with covalent bonds between like atoms, where their signs can mislead. Löwdin's are on another scale, and are too positive by the electrons that their orbitals miss, as their mean shows. A slab's gap and edges are those of the whole thin slab at its k-points, surface states and underside included, so they aren't the material's own. Those points omit Γ, so they can overstate even the slab's gap, and serve only to compare states. Where a molecule has no bound empty level, its LUMO is a state of its box. The dipole is the whole cell's, and is positive where its positive end is on top.", "in_order": [{"state": "the surface before the step", "is": "a minimum", "bonded_neighbours_Å": {"Ge10": "Ge22 2.53, Ge9 2.53, Ge26 2.53", "Ge11": "Ge27 2.44, Ge23 2.44, Ge12 2.53"}, "loewdin_charges_e": {"Ge10": -0.09, "Ge11": 0.2, "mean of all atoms": 0.03}, "gap_eV": {"r²SCAN+rVV10": 0.72, "HSE06-D3(BJ)": 1.07}, "band_edges_from_the_vacuum_eV": {"r²SCAN+rVV10": {"highest_filled": -5.14, "lowest_empty": -4.41}, "HSE06-D3(BJ)": {"highest_filled": -5.23, "lowest_empty": -4.15}}, "dipole_e_Å": -0.1}, {"state": "the arriving gas", "is": "a molecule of SiH₂I₂", "lengths_Å": {"Si145–I146": 2.44}, "stiff_vibrations_per_cm": [2246, 2263], "bonded_neighbours_Å": {"Si145": "H148 1.48, H149 1.48, I146 2.44, I147 2.44", "I146": "Si145 2.44"}, "loewdin_charges_e": {"Si145": 0.59, "I146": -0.1, "mean of all atoms": 0.06}, "homo_lumo_gap_eV": {"r²SCAN+rVV10": 4.9, "HSE06-D3(BJ)": 5.47}}, {"state": "the adsorbed complex", "is": "a minimum off the path, the lowest that was found with the gas whole, which may lie at another site", "energy_eV": -0.75, "lengths_Å": {"Si145–I146": 2.49, "I146–Ge16": 2.99, "Si145–Ge4": 3.67}, "stiff_vibrations_per_cm": [2232, 2285], "bonded_neighbours_Å": {"Ge4": "Ge3 2.51, Ge32 2.52, Ge20 2.52", "Ge16": "Ge32 2.46, Ge28 2.46, Ge15 2.58, I146 2.99", "Si145": "H149 1.47, H148 1.48, I147 2.43, I146 2.49", "I146": "Si145 2.49, Ge16 2.99"}, "loewdin_charges_e": {"Ge4": -0.15, "Ge16": 0.12, "Si145": 0.56, "I146": 0.1, "mean of all atoms": 0.03}, "gap_eV": {"r²SCAN+rVV10": 0.74, "HSE06-D3(BJ)": 1.09}, "dipole_e_Å": 0.18, "other_bonds_since_the_reactants": "Ge16–I146 formed"}, {"state": "the path's start", "is": "no minimum, but the point from which DFT's free relaxation began, as the potential's search placed it", "energy_eV": -0.28, "lengths_Å": {"Si145–Ge10": 4.29, "I146–Ge11": 4.75, "Si145–I146": 2.44}}, {"state": "the path's end", "is": "a minimum", "energy_eV": -2.02, "lengths_Å": {"Si145–Ge10": 2.39, "I146–Ge11": 2.6, "Si145–I146": 4.12}, "stiff_vibrations_per_cm": [2201, 2246], "bonded_neighbours_Å": {"Ge10": "Si145 2.39, Ge22 2.45, Ge26 2.47, Ge9 2.51", "Ge11": "Ge27 2.46, Ge23 2.47, Ge12 2.60, I146 2.60", "Si145": "H149 1.48, H148 1.48, Ge10 2.39, I147 2.54", "I146": "Ge11 2.60"}, "loewdin_charges_e": {"Ge10": -0.04, "Ge11": 0.11, "Si145": 0.47, "I146": -0.19, "mean of all atoms": 0.03}, "gap_eV": {"r²SCAN+rVV10": 0.62, "HSE06-D3(BJ)": 0.95}, "dipole_e_Å": -0.06, "other_bonds_since_the_reactants": "Ge6–I147 formed"}]}, "structures": {"about": "Positions in Å of the reacting groups and the atoms that hold them, with the vacuum along +z. The slab is periodic in its plane, so two bonded atoms may be printed a cell apart. The minima and saddles are r²SCAN+rVV10's.", "the path's start": "Ge6 3.01 4.00 14.92; Ge9 0.97 8.00 14.92; Ge10 3.36 8.00 15.75; Ge11 8.98 8.00 14.95; Ge12 11.38 8.00 15.76; Ge22 3.91 6.13 14.14; Ge23 8.08 5.87 14.14; Ge26 3.91 9.87 14.13; Ge27 8.08 10.13 14.14; Si145 6.04 8.03 19.10; I146 8.42 8.13 19.66; I147 5.04 5.90 19.73; H148 5.34 9.10 19.83; H149 5.92 8.20 17.63", "the path's end": "Ge6 3.08 4.03 15.10; Ge9 0.77 7.99 14.86; Ge10 3.25 7.93 15.23; Ge11 8.82 8.00 15.26; Ge12 11.36 8.00 15.82; Ge22 3.91 5.99 13.90; Ge23 8.13 5.91 14.14; Ge26 3.98 10.00 14.11; Ge27 8.15 10.09 14.14; Si145 3.48 7.23 17.51; I146 7.53 8.01 17.52; I147 4.38 4.86 17.54; H148 2.15 7.06 18.14; H149 4.39 7.95 18.42"}, "run_times": ["relaxations with the learned potential PET-MAD and D3(BJ) (144 atoms): 27 s on 8 vCPUs (AMD EPYC).", "r²SCAN+rVV10 relaxation in our DFT code, with the learned potential PET-MAD choosing the steps, 10 runs (144 to 152 atoms): 70 to 2,020 s each on 16 vCPUs (AMD EPYC, Intel Xeon).", "r²SCAN+rVV10 single point in our DFT code, with a search for lower electronic states, 11 runs (144 to 149 atoms): 153 to 1,458 s each on 16 vCPUs (AMD EPYC, Intel Xeon).", "search for the step's paths with the learned potential PET-MAD and D3(BJ) (149 atoms): 4,386 s on 16 vCPUs (AMD EPYC).", "r²SCAN+rVV10 relaxation of a molecule in our DFT code, with the learned potential PET-MAD choosing the steps (5 atoms): 22 s on 8 vCPUs (AMD EPYC).", "r²SCAN+rVV10 single point of a molecule in our DFT code, with a search for lower electronic states (5 atoms): 25 s on 8 vCPUs (AMD EPYC).", "r²SCAN+rVV10 search for saddles and their ends in our DFT code, with the learned potential PET-MAD choosing the steps (149 atoms): 2,905 s on 16 vCPUs (AMD EPYC).", "rev-vdW-DF2 single point of a molecule in our DFT code, with a search for lower electronic states (5 atoms): 13 s on 8 vCPUs (AMD EPYC).", "RPBE single point of a molecule in our DFT code, with a search for lower electronic states (5 atoms): 8 s on 8 vCPUs (AMD EPYC).", "HSE06-D3(BJ) single point of a molecule in our DFT code, with a search for lower electronic states (5 atoms): 17 s on 8 vCPUs (AMD EPYC).", "rev-vdW-DF2 single point in our DFT code, with a search for lower electronic states, 2 runs (144 to 149 atoms): 159 to 459 s each on 16 vCPUs (AMD EPYC, Intel Xeon).", "RPBE single point in our DFT code, with a search for lower electronic states, 2 runs (144 to 149 atoms): 130 to 251 s each on 16 vCPUs (AMD EPYC, Intel Xeon 6975P-C).", "HSE06-D3(BJ) single point in our DFT code, with a search for lower electronic states (144 atoms): 44 s on one H200.", "rev-vdW-DF2 single points on 2 structures in our DFT code, with a search for lower electronic states (149 atoms): 977 s on 16 vCPUs (Intel Xeon).", "RPBE single points on 2 structures in our DFT code, with a search for lower electronic states (149 atoms): 483 s on 16 vCPUs (Intel Xeon).", "HSE06-D3(BJ) single points on 2 structures in our DFT code, with a search for lower electronic states (149 atoms): 86 s on one H100.", "r²SCAN+rVV10 force constants by finite differences in our DFT code, 3 runs (144 to 149 atoms): 1,836 to 2,339 s each on 16 vCPUs (AMD EPYC).", "r²SCAN+rVV10 force constants by finite differences in our DFT code (5 atoms): 101 s on 8 vCPUs (AMD EPYC).", "search for the lowest product with the learned potential PET-MAD and D3(BJ) (149 atoms): 450 s on 16 vCPUs (AMD EPYC).", "HSE06-D3(BJ) single point in our DFT code, with a search for lower electronic states (149 atoms): 43 s on one H100."]}